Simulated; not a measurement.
{"formula": "Rb2K2IrO4", "space_group": "C2/m", "property": "altermagnetism and spin splitting", "method": {"name": "r²SCAN", "program": "dft", "known_error": "Its classing of a given order agreed with a second analysis for all 137 antiferromagnets in our tests, so it is as sure as the calculated order and structure."}, "notes": ["These values belong to the calculated collinear order, which may well not be the real one, and another order would have others.", "In the calculated order, spins are opposed in half of the Ir–Ir pairs at 5.59 Å and in all at 6.39 Å. The real crystal's pattern can be another.", "The values leave out spin–orbit coupling.", "The remaining notes are on the crystal's structure and ground state.", "The magnetic orders were compared without spin–orbit coupling, which is strong on Ir, and can change which is lowest.", "r²SCAN can choose the wrong magnetic order, or give one to a crystal that really has none."], "caution": "The crystal's structure or ground state is in some doubt; see the notes after the results.", "structure": {"cell": {"a": 9.17, "b": 6.386, "c": 6.433, "beta": 104.08}, "sites": [["Rb", "4i", 0.1908, 0, 0.5871], ["K", "4i", 0.3736, 0, 0.1233], ["Ir", "2a", 0, 0, 0], ["O", "8j", 0.103, 0.2116, 0.1914]], "relaxed_in": "r²SCAN", "starting_structure": "a calculated one from the Open Quantum Materials Database"}, "values": {"is_altermagnet": false, "largest_spin_moment_within_a_sphere_μB": 1.17}, "ground_state": {"method": "r²SCAN", "program": "dft", "energy_above_hull_meV_per_atom": 7, "magnetic_order": "antiferromagnetic"}, "notes_on_the_results": {"notes": ["It isn't an altermagnet, since a translation takes one spin's atoms to the other's, which makes the two spins' bands the same at every k-point. None of the orders that were searched is one.", "The remaining notes are on the crystal's structure and ground state.", "The crystal lies 7 meV per atom above another structure of this formula, one from OQMD in space group C2/m too but with its atoms arranged differently.", "Without a U, the gap in r²SCAN of a compound with moments on an open d shell can be several times too narrow."]}}